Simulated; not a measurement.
{"formula": "Li2CuO2", "space_group": "C2/m", "property": "band gap", "method": {"name": "HSE06, without phonons or spin–orbit coupling", "program": "dft", "known_error": "In our tests on nine magnetic oxides of copper, HSE06's gap was always wider than the measured one, by 1.4 eV on average."}, "notes": ["Whether the gap is direct is judged in the zone of the magnetic cell, which is 4 times as large as the crystal's primitive cell and folds its bands.", "Excitations within a partly filled d shell can absorb light far below this gap.", "The remaining notes are on the crystal's structure and ground state.", "A real form can lie above another if it is made at high pressure or temperature. DFT can also misrank two forms, as r²SCAN puts rutile above anatase, and hcp Co above bcc.", "r²SCAN binds monovalent Cu in oxides too weakly against divalent Cu and the metal, by about 0.1 eV for each Cu atom in our test against measurement. So it makes Cu₂O unstable against CuO and Cu, though the real one is stable.", "r²SCAN can choose the wrong magnetic order, or give one to a crystal that really has none."], "caution": "The crystal's structure or ground state is in some doubt; see the notes after the results.", "structure": {"cell": {"a": 6.322, "b": 2.822, "c": 5.256, "beta": 103.1}, "sites": [["Li", "4i", 0.3272, 0, 0.3573], ["Cu", "2a", 0, 0, 0], ["O", "4i", 0.3936, 0, 0.7441]], "relaxed_in": "r²SCAN", "starting_structure": "a calculated one from the Materials Project"}, "values": {"band_gap_eV": 3.62, "gap_type": "indirect", "least_direct_gap_eV": 3.84, "sizes_of_the_largest_moments_within_atomic_spheres_μB": {"Cu": 0.7, "O": 0.15}}, "measured": ["Measured on Li2CuO2 (orthorhombic Immm): ordered moment 0.96 μB (for Cu, powder neutron diffraction).", "Measured on Li2CuO2 (Immm): ordered moment 0.11 μB (for O, at 2 K, by neutron diffraction, on a single crystal).", "Measured on Li2CuO2 (Immm): ordered moment 0.92 μB (for Cu, very low temperature).", "Measured on Li2CuO2 (orthorhombic Immm): ordered moment 0.11 μB (single crystal, for O, 2 K, single-crystal neutron diffraction)."], "ground_state": {"method": "r²SCAN", "program": "dft", "energy_above_hull_meV_per_atom": 31, "band_gap_eV": 1.42, "magnetic_order": "antiferromagnetic"}, "notes_on_the_results": {"notes": ["The remaining notes are on the crystal's structure and ground state.", "The crystal lies 31 meV per atom above another structure of this formula, a measured one (COD 1006072) in space group Immm.", "A non-collinear magnetic order, of which none was calculated, is likely to be lower."]}, "run_times": {"this_property": ["HSE06 single point with band energies (20 atoms, 40 k-points, bands at 8 k-points, spin-polarised): 53 s on 16 vCPUs (AMD EPYC)."]}}